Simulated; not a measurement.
{"formula": "MnPdAuZn", "space_group": "I-4m2", "property": "Mössbauer parameters", "of": {"nucleus": "197Au"}, "method": {"name": "r²SCAN", "program": "dft", "known_error": "Those of linear gold(I) were 11 to 38% too small, and those of square-planar gold(III) up to 1.9 mm/s off, most of all where the measured one is near zero. These runs use the DFT code's usual PAW data, as the ground state did."}, "notes": ["The hyperfine field rests on the calculated magnetic order, leaves out its orbital and dipolar parts, which can be as large, and isn't given as a value. It has hardly been tested at this nucleus, and may be several times off.", "Spin–orbit coupling is left out, which can move the gradients at and beside Au. In our tests it moved some heavy elements' by next to nothing, and Bi's in Bi₂Se₃ by over half.", "The gradients are those of the magnetic state, whose order, uneven filling of the orbitals or slight distortion can give a site a gradient or an asymmetry that the structure's symmetry forbids.", "The line was fitted to shifts from −1.47 to +2.45 mm/s, so one outside that range may be further off.", "The remaining notes are on the crystal's structure and ground state.", "A non-collinear magnetic order, of which none was calculated, may be lower.", "r²SCAN can give a metal moments that are too large, or that the real one lacks, and can choose the wrong order."], "caution": "The crystal's structure or ground state is in some doubt; see the notes after the results.", "structure": {"cell": {"a": 4.005, "c": 7.527}, "sites": [["Mn", "2a", 0, 0, 0], ["Pd", "2c", 0, 0.5, 0.25], ["Au", "2d", 0, 0.5, 0.75], ["Zn", "2b", 0, 0, 0.5]], "relaxed_in": "r²SCAN", "starting_structure": "a calculated one from the Alexandria database"}, "values": {"sites": {"Au": {"isomer_shift_mm_per_s": null, "quadrupole_splitting_mm_per_s": 0.47, "Vzz_1e21_V_per_m2": 4.41, "asymmetry": 0, "Vzz_axis": "along c", "contact_hyperfine_field_T": null}}}, "ground_state": {"method": "r²SCAN", "program": "dft", "energy_above_hull_meV_per_atom": 64, "magnetic_order": "ferromagnetic", "kind_of_order_is_decided_in_this_method": false}, "notes_on_the_results": {"notes": ["The parameters are for atoms at rest. Velocities are for the γ ray of 77.3 keV. The splitting has the sign of eQVzz, for the ground level's tabulated quadrupole moment Q of +547 mb (Stone, IAEA, INDC(NDS)-0833, 2021).", "At Au the isomer shift comes out as +2.70 mm/s.", "At Au the calculation gives a contact hyperfine field of −107.2 T, counted as positive along the crystal's net spin moment.", "By Löwdin's projections in the DFT code, Au's d orbitals hold 9.70 electrons, and dxy + dx²−y² − (dxz + dyz)/2 − dz² is 0.00, with z along the axis of Vzz. These counts move charge from anions to cations, so they compare only between sites with like neighbours, and to about 0.03 electron. A positive imbalance makes Vzz more positive, but uneven p orbitals, which aren't counted, often outweigh it.", "The isomer shift is against a source in Pt, from the density at the nucleus by a straight line that is fitted to the measured shifts of 12 sites. It misses those by nearly a fifth of their range, so the shift isn't given as a value.", "The remaining notes are on the crystal's structure and ground state.", "The magnetic order is undecided, since the lowest states are too close to rank with confidence."]}, "run_times": {"this_property": ["r²SCAN single point with electric field gradients (4 atoms, 18,000 k-points, spin-polarised): 80 s on 16 vCPUs (Intel Xeon).", "r²SCAN single point with electric field gradients on a coarser k-mesh as a check (4 atoms, 6,400 k-points, spin-polarised): 3.3 min on 4 vCPUs (Intel Xeon).", "r²SCAN single point (4 atoms, 4,800 k-points, spin-polarised): 55 s on 16 vCPUs (AMD EPYC).", "Together these used 49 vCPU-minutes."]}}